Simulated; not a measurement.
{"formula": "SrMnBi2", "space_group": "I4/mmm", "property": "dilute substitutional solute", "of": {"solute": "P"}, "method": {"name": "r²SCAN+rVV10 supercell, relaxed in a fixed cell and corrected for its strain", "program": "dft", "known_error": "In pure non-magnetic metals, plain r²SCAN missed 22 measured heats of solution by 0.13 eV on average and up to 0.5, 32 changes of volume by 0.6 Å³ and up to 3.8, with transition metals' the worst, and 18 bindings with a vacancy by 0.07 eV and up to 0.2, and all three heats at saturation were 0.3 to 0.7 eV too high; no compound was checked; no magnet was checked in this functional."}, "notes": ["One atom of P took the place of one of Bi or Mn or Sr in an antiferromagnetic supercell of 48 atoms that repeats every 10.2 Å, and the atoms were relaxed in the fixed cell. Each of four unlike sites was calculated.", "An element's sites are numbered in the order in which the structure lists them.", "The values leave out spin–orbit coupling.", "The remaining notes are on the crystal's structure and ground state.", "A real form can lie above another if it is made at high pressure or temperature. DFT can also misrank two forms, as r²SCAN puts rutile above anatase, and hcp Co above bcc.", "r²SCAN+rVV10 can give a metal moments that are too large, or that the real one lacks, and can choose the wrong order."], "caution": "The crystal's structure or ground state is in some doubt; see the notes after the results.", "structure": {"cell": {"a": 4.54, "c": 23.213}, "sites": [["Sr", "4e", 0, 0, 0.1147], ["Mn", "4d", 0, 0.5, 0.25], ["Bi", "4c", 0, 0.5, 0], ["Bi", "4e", 0, 0, 0.3243]], "relaxed_in": "r²SCAN+rVV10", "starting_structure": "a measured one from the Crystallography Open Database"}, "values": {"replaces": "Bi", "site": ["Bi", "4e", 0, 0, 0.3243], "heat_of_solution_from_its_element_eV": -1.04, "chemical_potential_of_the_replaced_atom_for_that_heat_from_its_element_eV": -0.29, "heat_of_solution_at_saturation_eV": 0.54, "change_of_volume_Å3_per_solute_atom": -15.4}, "ground_state": {"method": "r²SCAN+rVV10", "program": "dft", "energy_above_hull_meV_per_atom": 12, "magnetic_order": "antiferromagnetic"}, "notes_on_the_results": {"notes": ["Its heat of solution on Bi2 is −1.04 eV, counted from black P (space group Cmce; measured enthalpies usually start from red P or else from white P, which lies higher), so dissolving it gives off heat. That is for the growth of the host that favours the solute most, with a chemical potential, counted from the element at 0 K, of −0.29 eV for Bi, in equilibrium with elemental Mn and solid Sr₁₄MnBi₁₁ from the Materials Project. The heat would be −0.05 eV on Bi1, 1.10 eV on Mn and 1.83 eV on Sr, in the growth that favours each. So those differences needn't be site preferences. The P prefers the site of Bi2 to that of Mn by 2.34 eV where the host is grown poorest in Bi, the site of Bi2 to that of Mn by 1.86 eV where it is poorest in Mn, and the site of Bi2 to that of Mn by 1.95 eV where it is poorest in Sr. At saturation the heat on Bi2 is 0.54 eV, with chemical potentials, counted from the elements at 0 K, of −1.37 eV for P and −0.08 eV for Bi, in equilibrium with solid Sr₂Bi₃ from the Materials Project and solid Mn₂P (structure by analogy). That heat depends on how stable solid Mn₂P really is, for which only a predicted structure was used. The higher the heat at saturation, the less dissolves.", "With the P on Bi2, relaxing moves the nearest atoms: 4 Mn by 0.15 Å inwards. The P ends 0.34 Å off the site, and as nearest neighbours has 4 Mn at 2.50 Å. By the cell's stress and the host's bulk modulus, each atom of P would shrink the crystal by 15.4 Å³, or 52% of a mean atom's volume. For the fixed cell's strain, 0.02 eV has been taken off its energy there. The P has next to no moment.", "On Bi1 the P would change the volume by −14.2 Å³, has next to no moment, and has 4 Bi at 2.79 to 3.44 Å and 4 Sr at 3.37 Å. On Mn it would change the volume by +3.2 Å³, ends 0.93 Å off the site, has a moment of 0.14 μB, and has 2 Mn at 2.39 Å and 1 Bi at 2.66 Å. On Sr it would change the volume by −0.3 Å³, ends 1.07 Å off the site, has next to no moment, and has 4 Bi at 2.80 Å.", "No site between the atoms was calculated. Each cell was relaxed again after the P had been pushed 0.3 Å off its place, so that no symmetry could hold it. That lowered the cell's energy by 0.18 eV for the lone P on Bi1, and the results above are for that form. A lower form may still have been missed. Zero-point motion and the entropy of vibrations are left out.", "The remaining notes are on the crystal's structure and ground state.", "The crystal lies 12 meV per atom above another structure of this formula, one from the Materials Project in space group I4/mmm too but with its atoms arranged differently."]}, "run_times": {"this_property": ["Choice of a supercell: 3 s on 16 vCPUs (AMD EPYC).", "r²SCAN+rVV10 single point, 10 runs (spin-polarised): from 44 s (8 atoms, 720 k-points) to 18 min (48 atoms, 120 k-points) on 16 vCPUs, summing to 79 min.", "r²SCAN+rVV10 relaxation in a fixed cell, 13 runs (48 atoms, 12 k-points, spin-polarised): from 60 s (4 steps) to 7.0 min (9 steps) on 16 vCPUs, summing to 38 min.", "Together these used 31 vCPU-hours.", "Its runs, timed or not, include those on the perfect crystal, but not any shared ones behind its elements' energies and its competing phases."]}}